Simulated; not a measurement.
{"formula": "SrCuF6", "space_group": "P-1", "property": "magnetic ordering temperature, exchange couplings and magnons", "method": {"name": "r²SCAN fit to collinear orders' energies, with a classical Monte Carlo", "program": "The DFT code and UppASD 6.0.2", "known_error": "Our tests had too few crystals with such spins to give its error."}, "notes": ["These values belong to the calculated collinear order, which may well not be the real one, and another order would have others.", "The couplings are from the energies of collinear orders, with the relaxed crystal held. 36 runs were made, in cells of up to 32 atoms. The k-meshes have 48 to 108 points.", "The Curie–Weiss temperature is much rougher than an ordering temperature, and can have the wrong sign where couplings compete.", "With the same couplings, quantum spins S would have mean-field and Curie–Weiss temperatures (S + 1)/S times as large as these classical ones.", "The remaining notes are on the crystal's structure and ground state.", "r²SCAN can choose the wrong magnetic order, or give one to a crystal that really has none."], "caution": "Some of these results are doubtful; see the notes after them.", "values": {"neel_temperature_K": null}, "structure": {"cell": {"a": 4.485, "b": 4.69, "c": 5.968, "alpha": 103.17, "beta": 127.47, "gamma": 81.5}, "sites": [["Sr", "1a", 0, 0, 0], ["Cu", "1g", 0, 0.5, 0.5], ["F", "2i", 0.0857, 0.5636, 0.2605], ["F", "2i", 0.2939, 0.1839, 0.5568], ["F", "2i", 0.3961, 0.7477, 0.8227]], "relaxed_in": "r²SCAN", "starting_structure": "a calculated one from the Alexandria database"}, "ground_state": {"method": "r²SCAN", "program": "dft", "energy_above_hull_meV_per_atom": 0, "magnetic_order": "antiferromagnetic"}, "notes_on_the_results": {"notes": ["This fit gave KCuF₃ five times its measured temperature, so with spins on Cu none of the figures below is given as a value.", "They are fitted to E = −Σ J e·e over pairs of unit vectors, so a positive J favours parallel spins. There are 14 couplings, out to 9.0 Å, which take in those of longer bonds. Of the couplings, 3 are too small to tell from none, and taken as none. The fit misses the energies by 0.02 meV per spin, where those energies span 7.4 meV per spin. The spins are Cu 1.0 μB, by the orders' net moments. One of the orders lies 0.19 meV per spin below the calculated order.", "The chief couplings in meV, each with the first atom's number of such neighbours and how their spins lie: Cu–Cu −0.27 (2 at 4.49 Å, opposed), −0.64 (2 at 4.69 Å, opposed), +0.12 (2 at 4.81 Å, parallel), +0.63 (2 at 5.97 Å, opposed), +0.72 (2 at 5.99 Å, parallel), −2.26 (2 at 6.21 Å, opposed), +0.02 (2 at 6.70 Å, parallel), +0.02 (2 at 6.95 Å, parallel), +0.02 (2 at 7.14 Å, opposed), −0.04 (2 at 7.19 Å, opposed), −0.07 (2 at 8.52 Å, parallel).", "All of one atom's couplings add up to: Cu +6.72 meV. In such a sum each counts as positive where it favours this order. In the model, parallel spins lie 5.1 meV per spin above this order, with the structure held.", "Cooled in UppASD, the model ends in a spiral or canted state, 0.45 meV per spin below this order. That gain is 11.7% of the cooled state's energy. In that state the Cu–Cu pairs at 4.69 Å that are opposed in this order have a mean cosine of −0.64, and the Cu–Cu pairs at 5.97 Å that are opposed in this order have a mean cosine of +0.64.", "In a classical Monte Carlo (UppASD) the cooled state orders at 19 K, against 29 K in mean field. That state isn't the collinear order that was calculated. The Curie–Weiss temperature is −14 K for these classical spins.", "The remaining notes are on the crystal's structure and ground state.", "The crystal's relaxation moved far from the starting structure.", "Without a U, the gap in r²SCAN of a compound with moments on an open d shell can be several times too narrow."]}, "run_times": {"this_property": ["r²SCAN single point, 36 runs (spin-polarised): from 7 s (16 atoms, 96 k-points) to 31 s (32 atoms, 75 k-points) on 16 vCPUs (AMD EPYC), summing to 9.5 min.", "UppASD, classical Heisenberg Monte Carlo temperature scan with the model's ground state (2 spins and 22 couplings per cell, supercells of some thousands of spins): 52 s on 16 vCPUs (AMD EPYC).", "Together these used 2.8 vCPU-hours."]}}